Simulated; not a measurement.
{"formula": "Ge7Si9", "space_group": "Pm", "property": "point defect", "of": {"defect": "Si vacancy", "site": ["Si", "1a", 0.1286, 0, 0.1228]}, "method": {"name": "DD-RSH-CAM supercell at one k-point, with the atoms held where r²SCAN left them after a search in PBEsol, and corrected for its size", "program": "VASP 6.6.1, with our DFT code for the band gap and the permittivities, and pydefect 0.10.1 for the correction"}, "notes": ["Charges from +2 to −4 were calculated, in a supercell of 96 atoms whose images lie 11.1 Å apart. There, at one mean-value k-point, away from Γ, VASP relaxed 24 defect structures with PBEsol, and then, with r²SCAN, the best at each charge that the defect held. A relaxation stops, often at its first step in the second functional, once it is predicted to gain under 4 meV more in the first or 8 meV in the second, and that gain is counted. One that runs out of steps may have up to 50 meV left. The size correction (after Kumagai and Oba) uses a static permittivity of 13.1. Of three sites it is on the one that is lowest at a charge of 0, by 0.12 and 0.58 eV in PBEsol. Its other charges were started only there, and on another site its levels may differ. Of the 18 sites that Si has, only three were calculated.", "Each charge's spin was chosen at a k-point that splits degenerate levels, and in PBEsol unless another came close there, so a higher one may be the true one."], "caution": "Some of these results are doubtful; see the notes after them.", "values": {"host_band_gap_eV": 0.92, "stable_charges": [0, -1, -2], "further_charges_may_be_stable": true, "transition_levels": [{"charges": "0/-1", "above_valence_band_eV": null, "below_conduction_band_eV": null}, {"charges": "-1/-2", "above_valence_band_eV": 0.77, "below_conduction_band_eV": 0.14}]}, "structure": {"cell": {"a": 11.069, "b": 3.915, "c": 15.656, "beta": 90}, "sites": [["Ge", "1a", 0, 0, 0], ["Ge", "1a", 0.0033, 0, 0.4967], ["Ge", "1a", 0.0076, 0, 0.2487], ["Ge", "1a", 0.1261, 0, 0.6267], ["Ge", "1a", 0.1308, 0, 0.8733], ["Ge", "1a", 0.4998, 0, 0.4986], ["Ge", "1a", 0.6266, 0, 0.6267], ["Ge", "1a", 0.6306, 0, 0.3724], ["Ge", "1b", 0.253, 0.5, 0.1226], ["Ge", "1b", 0.2568, 0.5, 0.6262], ["Ge", "1b", 0.3813, 0.5, 0.2502], ["Ge", "1b", 0.3837, 0.5, 0.9964], ["Ge", "1b", 0.7574, 0.5, 0.625], ["Ge", "1b", 0.8768, 0.5, 0.2483], ["Si", "1a", 0.1286, 0, 0.1228], ["Si", "1a", 0.1329, 0, 0.3737], ["Si", "1a", 0.5038, 0, 0.7532], ["Si", "1a", 0.5066, 0, 0.2467], ["Si", "1a", 0.5094, 0, 0.9981], ["Si", "1a", 0.6292, 0, 0.123], ["Si", "1a", 0.6314, 0, 0.8745], ["Si", "1a", 1.0005, 0, 0.7511], ["Si", "1b", 0.2536, 0.5, 0.3751], ["Si", "1b", 0.2565, 0.5, 0.8725], ["Si", "1b", 0.3753, 0.5, 0.4983], ["Si", "1b", 0.3824, 0.5, 0.7516], ["Si", "1b", 0.751, 0.5, 0.1225], ["Si", "1b", 0.7534, 0.5, 0.874], ["Si", "1b", 0.7551, 0.5, 0.3749], ["Si", "1b", 0.8739, 0.5, 0.9989], ["Si", "1b", 0.8781, 0.5, 0.4972], ["Si", "1b", 0.8799, 0.5, 0.7521]], "relaxed_in": "r²SCAN", "starting_structure": "a calculated one from the Open Quantum Materials Database"}, "ground_state": {"method": "r²SCAN", "program": "our DFT code", "energy_above_hull_meV_per_atom": 9, "magnetic_order": "none"}, "notes_on_the_results": {"notes": ["Those differ slightly, which adds to the error of any difference between the runs, and can by itself fail a check.", "VASP then ran DD-RSH-CAM on six of the defect's structures and on the perfect cell, with the atoms held. Those are the states that were stable in r²SCAN or might become so, and the hybrid hasn't tested any other charge. The valence-band top is the perfect cell's highest level, moved by r²SCAN's step from its k-point to the true top, and the gap of 0.9 eV is DD-RSH-CAM's by our DFT code. DD-RSH-CAM's share of exact exchange falls from 100% at short range to 8% at long range, which is the inverse of the crystal's electronic permittivity, and is half way between at 0.4 Å.", "A carrier is widely spread in the hybrid. In so small a cell its exchange with itself and the size correction then make its level too deep, so that isn't settled. In our tests such acceptors came out 0.15 to 0.35 eV deeper than measured.", "A charge of +1 isn't counted, since its last carriers are probably the band's own, which only so small a cell holds near the defect.", "As the Fermi level rises through the gap, the defect's charge seems to go from +1 to 0, then −1, then −2. (+1/0) isn't settled, and came out 0.20 eV above the valence-band top and 0.72 eV below the conduction-band bottom. (0/−1) isn't settled, and came out 0.45 eV above the valence-band top and 0.47 eV below the conduction-band bottom. (−1/−2) lies 0.77 eV above the valence-band top and 0.14 eV below the conduction-band bottom.", "Counting from the valence-band top, the study from r²SCAN's energies, in HSE06's gap of 1.0 eV, has (0/−1) at 0.05 eV; (−1/−2) at 0.78 eV. That puts (0/−1) 0.94 eV and (−1/−2) 0.21 eV below HSE06's conduction-band bottom.", "At a charge of 0, with two unpaired electrons and 50% of the atoms' spin on three Ge, its 4 nearest Ge (at first 2.39 Å away) move by 0.2 to 0.4 Å inwards. At a charge of −1, with one unpaired electron and 46% of the atoms' spin on two Ge, its 4 nearest Ge (at first 2.39 Å away) move about 0.3 Å inwards. At a charge of +1, with one unpaired electron and 44% of the atoms' spin on one Ge, its 4 nearest Ge (at first 2.39 Å away) move by 0.1 to 0.5 Å inwards. At a charge of −2, its 4 nearest Ge (at first 2.39 Å away) move about 0.4 Å inwards.", "At a charge of +1 a carrier has a wide orbital, which in so small a cell gains up to 0.11 eV too much by exchange with itself, so it may be bound that much less.", "That near the conduction-band bottom, and at so high a charge, (−1/−2) may not lie in the gap at all, given the error of the correction for the cell's size.", "In r²SCAN another spin lay about as low at a charge of −2. The hybrid wasn't run with that spin, so such a charge may be more stable than it seems here.", "The remaining notes are on the crystal's structure and ground state.", "At its size, the gap in r²SCAN is typically 20 to 40% too narrow, by our tests, and can be under half the real one."], "on_the_method": {"known_error": "This sort of defect wasn't checked systematically, but donors' levels deeper than 0.1 eV were 0.4 eV from measured ones on average, and anion vacancies' 0.2 eV."}}, "run_times": {"this_property": ["Our DFT code, r²SCAN DFPT permittivity and Born charges with their ground state (32 atoms, 36 k-points, 144-point k-mesh for the field's response in a reduced basis): 18 min on 16 vCPUs (AMD EPYC).", "Our DFT code, r²SCAN DFPT permittivity and Born charges with their ground state (32 atoms, 162 k-points, 384-point k-mesh for the density and further k-points of its own for the field's response): 10 min on 32 vCPUs (Intel Xeon).", "Our DFT code, RPA@r²SCAN dielectric matrix at one q-point with its ground state (32 atoms, 2 k-points, 2,830 empty bands, 100 eV screening cutoff): 9.2 min on 16 vCPUs (Intel Xeon).", "Our DFT code, DD-RSH-CAM single point (32 atoms, 18 k-points): 4.2 min on 32 vCPUs (Intel Xeon).", "Our DFT code, DD-RSH-CAM's screened stand-in single point with band energies (32 atoms, 18 k-points, bands at 5 k-points): 6.3 min on 32 vCPUs (Intel Xeon).", "Our DFT code, r²SCAN single point (32 atoms, 12 k-points): 28 s on 4 vCPUs (Intel Xeon).", "Our DFT code, HSE06 single point with band energies (32 atoms, 18 k-points, bands at 5 k-points): 6.2 min on 32 vCPUs (Intel Xeon).", "Our DFT code, r²SCAN single point with band energies (32 atoms, 36 k-points, bands at 4 k-points): 14 s on 16 vCPUs (Intel Xeon).", "Our DFT code, r²SCAN DFPT Γ-point phonons, permittivity and Born charges with their ground state (32 atoms, 36 k-points, 144-point k-mesh for the field's response in a reduced basis): 2.4 h on 16 vCPUs (Intel Xeon).", "pydefect, finite-size charge corrections, 31 runs: 2 to 4 s each on 4 vCPUs (AMD EPYC), summing to 79 s.", "Its runs, timed or not, include those on the perfect crystal, and the semilocal search for the defect's structures."]}}